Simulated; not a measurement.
{"formula": "Pt3Cu4Zn", "space_group": "Immm", "property": "optical response and colour of a metal", "method": {"name": "r²SCAN", "program": "dft", "known_error": "In our tests on 21 metals, its reflectance near 633 nm missed the measured one by 4 percentage points in the median, but by 19 to 28 in copper, TiN and AuAl₂, and in an earlier test by 38 in VN."}, "notes": ["The spectrum is that of independent particles, without local fields or spin–orbit coupling. The free electrons' damping isn't calculated, but taken as 0.1 eV. The transitions between bands are smeared by 0.1 eV, and their lifetimes, which would smooth peaks and dips, are left out.", "A reflectance is a flat surface's at normal incidence, and the colour is that of its mirror reflection in daylight. They and ε are means over polarisations. The film is free-standing and has that mean ε, and the sunlight is AM1.5G. The sphere is far smaller than the wavelength, and a value for a range is a mean over photon energy.", "r²SCAN puts the filled d bands of Cu too high, so any transitions from them begin too low, in a true metal by some tenths of an eV.", "The lowest plasmon is taken as the first energy at which ε₁ rises through zero with an ε₂ under 2, or under 5 if that zero is sharp."], "structure": {"cell": {"a": 3.673, "b": 3.872, "c": 14.854}, "sites": [["Pt", "2a", 0, 0, 0], ["Pt", "4j", 0.5, 0, 0.3689], ["Cu", "4i", 0, 0, 0.249], ["Cu", "4j", 0.5, 0, 0.1322], ["Zn", "2c", 0.5, 0.5, 0]], "relaxed_in": "r²SCAN", "starting_structure": "a calculated one from the Alexandria database"}, "values": {"unscreened_plasma_energy_of_free_electrons_eV": 5.1, "least_unscreened_plasma_energy_over_polarisations_eV": 4.48, "polarisation_of_plasmon_and_onset": "along a", "lowest_plasmon_eV": null, "interband_onset_eV": null, "reflectance_percent": {"450 nm": 61, "550 nm": 66, "633 nm": 67, "650 nm": 67}, "permittivity_at_633_nm": {"ε1": -12, "ε2": 24}, "interband_ε2": {"0.5 eV": 58, "0.75 eV": 44, "1 eV": 43, "1.25 eV": 37, "1.5 eV": 34, "2 eV": 23, "3 eV": 11, "5 eV": 5.3}, "plasmonic_quality_−ε1/ε2_at_633_nm": 0.48, "colour_CIELAB": {"L*": 85, "a*": 0, "b*": 4, "C*": 4}, "sunlight_absorbed_by_an_opaque_piece_percent": 33, "daylight_through_a_10_nm_film_percent": 21, "width_of_hyperbolic_range_eV": 0.0, "absorption_of_a_small_sphere_in_water_um2_per_um3": {"400 to 700 nm": 16, "700 to 1350 nm": 3.8}, "mean_interband_ε2_from_800_to_2500_nm": 42}, "ground_state": {"method": "r²SCAN", "program": "dft", "energy_above_hull_meV_per_atom": 25, "magnetic_order": "none"}, "notes_on_the_results": {"notes": ["The free electrons' plasma energy is 5.10 eV (5.8 along a, 4.5 along b and 4.9 along c). The plasmon is given for light polarised along a, where the crystal conducts best. That polarisation's ε₁ first rises through zero at 4.98 eV, but with an ε₂ of 5.3 that is too damped to count as a plasmon. That polarisation has no plasmon up to 24 eV.", "Up to 8 eV, the mean ε₂ of the transitions between bands has a local peak of 6.6 at 6.0 eV. For light polarised along a, the ε₂ of the transitions between bands is already over 1 at 0.3 eV, the lowest energy that is looked at, so no onset is given.", "The absorption of a small sphere of it in water has no strong, clear peak between 0.5 and 5 eV, but rises to 69 μm² per μm³ by 5 eV. The sphere's plasmon needs ε₁ near −3.5 and a small ε₂.", "From 5.41 eV to 6.00 eV, ε₁ is negative for one polarisation and positive for another, and that is the widest of several such stretches. But to count as hyperbolic it has to be larger in size than ε₂ in both, and no such range is 0.05 eV wide. Within that stretch it comes nearest at 5.68 eV, where ε is −0.25 + 5.8i along a, 0.52 + 5.1i along b and 1.9 + 5.9i along c."]}, "run_times": {"this_property": ["r²SCAN single point with independent-particle optics (8 atoms, 576 k-points, 122 bands, k·p interpolation between the k-points): 2.4 min on 4 vCPUs (AMD EPYC)."]}}